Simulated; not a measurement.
{"property": "hyperfine couplings of a paramagnetic defect, as ESR and ENDOR would see them", "host": "β-Si₃N₄", "formula": "Si3N4", "defect": "C on a site of N next to C on a site of N", "symbol": "C_N–C_N", "charge": -1, "spin_S": "1/2", "lies_on": "site 1 of N's 2 kinds (3 Si at a mean 1.73 Å in the crystal) and site 1 of N's 2 kinds (3 Si at a mean 1.73 Å in the crystal)", "method": "Every coupling is calculated by DFT, and not measured, in the plane-wave PAW program VASP 6.6.1 (a patched build), with the tensors as in Szász, Hornos, Marsman and Gali (Phys. Rev. B 88, 075202). Each is under its method's name: the screened hybrid HSE06; DD-PBE0, an unscreened hybrid with a share of 1/ε∞ = 0.248 of exact exchange (with ε∞ from r²SCAN in our DFT code); the meta-GGA r²SCAN; or the GGA PBEsol. With less exact exchange a trapped carrier tends to spread further. The cell has 168 sites, on r²SCAN's lattice from our DFT code, with the Γ point alone, a cutoff of 400 eV and the PAW files C, N and Si_GW. The starting structure and the spin came from an earlier search over sites, shapes and spins, in r²SCAN and HSE06 in our DFT code. HSE06 relaxed it at that spin, aiming at forces under 0.05 eV/Å. Each method was then made self-consistent at that one structure and spin, from HSE06's orbitals. The contact term includes VASP's perturbative term for the core's polarisation at C and N, which VASP finds with a GGA's potential in every method. It leaves out the frozen core's polarisation at Si. The calculation is scalar-relativistic, with no spin–orbit coupling, and so has no g shift and no orbital term. It has no vibrations either. Nuclear spins, moments and abundances are from EasySpin's table, after Stone (IAEA INDC(NDS)-0658 and 0650).", "lab_check": "For nuclei other than transition-metal guests' own, the method passed its check against 73 measured couplings of 45 centres: HSE06's median error in a coupling's size was 7%, with 65 within 30%. DD-PBE0's was 7%, r²SCAN's 10% and PBEsol's 19%. HSE06's median error in 16 measured quadrupole couplings' sizes was 8%, and 58 of 71 centres had the point group of their source's model. Signs weren't checked, and many of the measured values were read from abstracts or from others' tables. Another 8 measured centres have no finished calculation.", "known_error": "In tests in HSE06 on a few centres, the largest coupling of the atom with the most spin changed by up to 7% in a cell twice as large (5 centres, in SiC, AlN, Si₃N₄ and HfO₂), by up to 3% with a higher cutoff and finer grids (9 centres), and by under 1% when relaxed further (10). In the first two of those tests, weaker couplings changed by up to 11% and 6%. All of those were at the Γ point. For five more centres in smaller cells of InGaZnO₄, In₂O₃ and ZnO, three of them at a mean-value point, the higher cutoff and finer grids changed none by over 4%. In narrower gaps the spin reaches further, and the errors are larger: for Se⁺ in Si, in PBEsol, 512 sites on a mesh changed the nearest Si's coupling by about 20%, and a weaker one by over a factor of two. Each PAW file was tested on a few small radicals or free ions, against all-electron X2C in PySCF in the same functional, with the coupling's operator by our own code. Each isotope below has VASP's error in a for the worst test with s-like spin, and for the worst with pure p or d spin, whose a comes from polarisation alone, where there was such a test. Those errors are percentages of the all-electron HSE06 value, and a positive one lies on the side away from zero. With p or d spin, much of r²SCAN's and PBEsol's difference from HSE06 in a is this error in the core's treatment, so b and the atoms' spins compare the functionals more fairly. The field gradients weren't tested in that way. Quadrupole couplings of B, Zn, Ga, Ge and In may be somewhat off. Searching 61 defects again, with three times the random moves, found a lower state at 7 of their 183 stable charges (4%).", "definitions": "Couplings are for H = S·A·I, with the state's whole spin S, and include the sign of the isotope's magnetic moment. The isotropic part a is the contact term. The axial part b is half of the dipolar principal value of largest size, so an axial tensor has a + 2b along its axis and a − b across it. At g = 2, 28.0 MHz splits a line by 1 mT. Vzz is the electric field gradient's principal value of largest size, and η is |Vxx − Vyy|/|Vzz|. In the methods other than HSE06, b and Vzz are from the principal values whose axes lie nearest to HSE06's. An atom's spin is the net spin, in electrons, of all the space that is nearer to it than to any other atom, so a vacancy's is shared among its neighbours. The parts by angular momentum are those within its PAW sphere, which misses much of a diffuse orbital and can take in some of a neighbour's. Places are in Å from the defect's middle. They and the axes are in the Cartesian frame of the primitive cell below. A small v is a vacancy.", "notes": ["In the search this charge was never the lowest, at any Fermi level in the gap, so it would be seen only out of equilibrium, as after light or irradiation."], "structure_in_HSE06": {"in_words": "One C lies on a 3-fold site of N, with 3 Si at 1.78 Å. One C lies on a 3-fold site of N, with 3 Si at 1.78 Å. Those two atoms are 2.64 Å apart.", "atoms_as_element_x_y_z_spin": ["C 0.00 0.00 1.32 0.41", "C 0.00 0.00 -1.32 0.41", "Si -0.21 -1.77 1.42 0.01", "Si -0.21 -1.77 -1.42 0.01", "Si 1.63 0.70 1.42 0.01", "Si -1.43 1.06 -1.42 0.01", "Si 1.63 0.71 -1.42 0.01", "Si -1.43 1.06 1.42 0.01"]}, "spin_on_all_atoms_by_element": {"HSE06": {"C": 0.82, "N": 0.1, "Si": 0.08}, "DD-PBE0": {"C": 0.82, "N": 0.1, "Si": 0.08}, "r²SCAN": {"C": 0.81, "N": 0.11, "Si": 0.08}, "PBEsol": {"C": 0.76, "N": 0.13, "Si": 0.11}}, "isotopes": {"¹³C": {"I": "1/2", "γ/2π_MHz/T": 10.708, "natural_abundance_percent": 1.07, "tests_on_radicals": {"with s-like spin": {"all_electron_a_in_HSE06_MHz": 288, "VASP's_error_percent": {"HSE06": 1, "r²SCAN": 9, "PBEsol": 5}}, "with pure p spin": {"all_electron_a_in_HSE06_MHz": 83.2, "VASP's_error_percent": {"HSE06": 5, "r²SCAN": 40, "PBEsol": 19}}, "VASP's_error_in_b_in_HSE06_percent": 3}}, "²⁹Si": {"I": "1/2", "γ/2π_MHz/T": -8.465, "natural_abundance_percent": 4.6832, "tests_on_radicals": {"with s-like spin": {"all_electron_a_in_HSE06_MHz": -416, "VASP's_error_percent": {"HSE06": 1, "r²SCAN": -5, "PBEsol": 2}}, "with pure p spin": {"all_electron_a_in_HSE06_MHz": -145, "VASP's_error_percent": {"HSE06": 3, "r²SCAN": -15, "PBEsol": 8}}, "VASP's_error_in_b_in_HSE06_percent": -1}}, "¹⁴N": {"I": "1", "γ/2π_MHz/T": 3.078, "Q_barn": 0.02044, "natural_abundance_percent": 99.632, "tests_on_radicals": {"with s-like spin": {"all_electron_a_in_HSE06_MHz": 127, "VASP's_error_percent": {"HSE06": 2, "r²SCAN": 13, "PBEsol": 5}}, "with pure p spin": {"all_electron_a_in_HSE06_MHz": 26.2, "VASP's_error_percent": {"HSE06": 6, "r²SCAN": 67, "PBEsol": 22}}, "VASP's_error_in_b_in_HSE06_percent": 3}}}, "about_the_shells": "No symmetry was imposed on the runs. The approximate point group has those of the crystal's operations that keep the nearby atoms within 0.07 Å (0.2 Å in a flexible network, if its bonds match), and the main spins and their couplings within 15%, in HSE06 or on a mesh if one was run. Spins and tensors are averaged over it, since the supercell and its k-point often have less symmetry than the defect. Where they split like nuclei by more than that, the group found is too low. A shell is the nuclei of one element that lie about as far from the defect's middle and whose principal values match within about 5% of the largest, by symmetry or by chance. Its values are their mean, and its place, neighbours and axis are those of one of them. Only the defect's own atoms, those with the most spin and the most strongly coupled are given, and none that lies nearly as close to the defect's image in the next cell. The values are for one frozen structure, whose spin can be gathered on fewer atoms than ESR finds. A real centre that hops or tunnels between like distortions shows their average, and one on another of the host's sites may differ.", "approximate_point_group": "C3h", "shells": [{"nucleus": "¹³C", "count": 2, "role": "the defect's own and the one with the most spin in HSE06", "place_Å": "0.00 0.00 1.32", "neighbours": "3 Si at 1.78 Å", "spin_on_each_atom": {"HSE06": 0.408, "DD-PBE0": 0.408, "r²SCAN": 0.407, "PBEsol": 0.38}, "spin_in_its_sphere_in_HSE06": {"s": 0.017, "p": 0.217}, "isotropic_a_MHz": {"HSE06": 71.8, "DD-PBE0": 71.4, "r²SCAN": 94.1, "PBEsol": 57.3}, "core's_part_of_a_in_HSE06_MHz": -44.5, "axial_b_MHz": {"HSE06": 39.0, "DD-PBE0": 39.0, "r²SCAN": 40.4, "PBEsol": 35.6}, "principal_values_in_HSE06_MHz": [150, 32.8, 32.8], "axis_of_b_in_HSE06": "0.00 0.00 1.00"}, {"nucleus": "²⁹Si", "count": 6, "place_Å": "-0.21 -1.77 1.42", "from_the_nearest_atom_with_the_most_spin_Å": 1.78, "neighbours": "3 N at 1.74 to 1.76 Å and 1 C at 1.78 Å", "spin_on_each_atom": {"HSE06": 0.013, "DD-PBE0": 0.013, "r²SCAN": 0.012, "PBEsol": 0.017}, "spin_in_its_sphere_in_HSE06": {"s": -0.002, "d": 0.007}, "isotropic_a_MHz": {"HSE06": 21.8, "DD-PBE0": 21.7, "r²SCAN": 20.6, "PBEsol": 16.8}, "axial_b_MHz": {"HSE06": -1.61, "DD-PBE0": -1.61, "r²SCAN": -1.63, "PBEsol": -1.69}, "principal_values_in_HSE06_MHz": [23.7, 23.0, 18.5], "axis_of_b_in_HSE06": "0.09 -0.20 0.97"}, {"nucleus": "¹⁴N", "count": 2, "place_Å": "0.00 0.00 4.32", "from_the_nearest_atom_with_the_most_spin_Å": 3.0, "neighbours": "3 Si at 1.74 Å", "spin_on_each_atom": {"HSE06": 0.027, "DD-PBE0": 0.027, "r²SCAN": 0.028, "PBEsol": 0.031}, "spin_in_its_sphere_in_HSE06": {"s": 0.001, "p": 0.016}, "isotropic_a_MHz": {"HSE06": 3.41, "DD-PBE0": 3.38, "r²SCAN": 4.15, "PBEsol": 3.1}, "core's_part_of_a_in_HSE06_MHz": -1.27, "axial_b_MHz": {"HSE06": 1.39, "DD-PBE0": 1.39, "r²SCAN": 1.53, "PBEsol": 1.55}, "principal_values_in_HSE06_MHz": [6.2, 2.02, 2.02], "axis_of_b_in_HSE06": "0.00 0.00 1.00", "quadrupole_coupling_eQVzz/h_MHz": {"HSE06": -2.3, "DD-PBE0": -2.3, "r²SCAN": -2.26, "PBEsol": -2.1}, "η_in_HSE06": 0.0}, {"nucleus": "²⁹Si", "count": 3, "place_Å": "4.06 -0.49 0.00", "from_the_nearest_atom_with_the_most_spin_Å": 4.3, "neighbours": "4 N at 1.70 to 1.74 Å", "spin_on_each_atom": {"HSE06": -0.001, "DD-PBE0": -0.001, "r²SCAN": -0.001, "PBEsol": -0.001}, "isotropic_a_MHz": {"HSE06": 2.62, "DD-PBE0": 2.62, "r²SCAN": 2.55, "PBEsol": 1.9}, "axial_b_MHz": {"HSE06": 0.17, "DD-PBE0": 0.17, "r²SCAN": 0.17, "PBEsol": 0.14}, "principal_values_in_HSE06_MHz": [2.96, 2.54, 2.36], "axis_of_b_in_HSE06": "-0.32 0.95 0.00"}, {"nucleus": "¹⁴N", "count": 3, "place_Å": "2.55 0.30 0.00", "from_the_nearest_atom_with_the_most_spin_Å": 2.89, "neighbours": "3 Si at 1.70 to 1.74 Å", "spin_on_each_atom": {"HSE06": 0.002, "DD-PBE0": 0.002, "r²SCAN": 0.002, "PBEsol": 0.004}, "spin_in_its_sphere_in_HSE06": {"s": -0.001, "p": 0.002}, "isotropic_a_MHz": {"HSE06": -2.41, "DD-PBE0": -2.43, "r²SCAN": -2.12, "PBEsol": -1.72}, "core's_part_of_a_in_HSE06_MHz": -0.25, "axial_b_MHz": {"HSE06": 0.35, "DD-PBE0": 0.35, "r²SCAN": 0.35, "PBEsol": 0.37}, "principal_values_in_HSE06_MHz": [-2.83, -2.69, -1.71], "axis_of_b_in_HSE06": "0.00 0.00 1.00", "quadrupole_coupling_eQVzz/h_MHz": {"HSE06": -2.19, "DD-PBE0": -2.19, "r²SCAN": -2.11, "PBEsol": -2.04}, "η_in_HSE06": 0.14}, {"nucleus": "¹⁴N", "count": 6, "place_Å": "2.47 0.25 2.90", "from_the_nearest_atom_with_the_most_spin_Å": 2.94, "neighbours": "3 Si at 1.73 to 1.76 Å", "spin_on_each_atom": {"HSE06": 0.007, "DD-PBE0": 0.006, "r²SCAN": 0.007, "PBEsol": 0.008}, "spin_in_its_sphere_in_HSE06": {"s": 0.001, "p": 0.004}, "isotropic_a_MHz": {"HSE06": 1.77, "DD-PBE0": 1.77, "r²SCAN": 1.95, "PBEsol": 2.0}, "core's_part_of_a_in_HSE06_MHz": -0.27, "axial_b_MHz": {"HSE06": 0.42, "DD-PBE0": 0.42, "r²SCAN": 0.44, "PBEsol": 0.44}, "principal_values_in_HSE06_MHz": [2.61, 1.37, 1.33], "axis_of_b_in_HSE06": "0.81 0.17 0.56", "quadrupole_coupling_eQVzz/h_MHz": {"HSE06": -2.29, "DD-PBE0": -2.3, "r²SCAN": -2.22, "PBEsol": -2.13}, "η_in_HSE06": 0.08}, {"nucleus": "²⁹Si", "count": 6, "place_Å": "-2.43 -3.25 -2.90", "from_the_nearest_atom_with_the_most_spin_Å": 4.35, "neighbours": "4 N at 1.73 to 1.74 Å", "spin_on_each_atom": {"HSE06": 0.001, "DD-PBE0": 0.001, "r²SCAN": 0.001, "PBEsol": 0.001}, "isotropic_a_MHz": {"HSE06": -1.08, "DD-PBE0": -1.09, "r²SCAN": -1.3, "PBEsol": -1.63}, "axial_b_MHz": {"HSE06": -0.17, "DD-PBE0": -0.17, "r²SCAN": -0.18, "PBEsol": -0.18}, "principal_values_in_HSE06_MHz": [-1.42, -0.98, -0.85], "axis_of_b_in_HSE06": "0.79 0.61 0.03"}, {"nucleus": "²⁹Si", "count": 3, "place_Å": "2.23 -2.89 0.00", "from_the_nearest_atom_with_the_most_spin_Å": 3.88, "neighbours": "4 N at 1.73 Å", "spin_on_each_atom": {"HSE06": 0.0, "DD-PBE0": 0.0, "r²SCAN": 0.0, "PBEsol": 0.0}, "isotropic_a_MHz": {"HSE06": 1.05, "DD-PBE0": 1.05, "r²SCAN": 0.97, "PBEsol": 0.7}, "axial_b_MHz": {"HSE06": 0.17, "DD-PBE0": 0.17, "r²SCAN": 0.17, "PBEsol": 0.17}, "principal_values_in_HSE06_MHz": [1.39, 1.0, 0.77], "axis_of_b_in_HSE06": "0.80 0.61 0.00"}], "agreement_between_methods": {"about": "Each is against HSE06. The overlap is 1 − Σ|s − s′|/Σ(|s| + |s′|) over all atoms, and is 1 where their spins are the same. The counts and the mean are over the shells above that have a principal value of 5 MHz or more in HSE06, and the mean is of the changes' sizes, in the principal value whose axis lies nearest to that of HSE06's largest. DD-PBE0 has nearly HSE06's share of exact exchange in this host, so their agreement is little test.", "DD-PBE0": {"overlap_of_the_atoms'_spins": 1.0, "shells_with_the_same_sign_of_a": "3 of 3", "same_strongest_shell": true, "mean_change_in_the_largest_principal_value_percent": 0}, "r²SCAN": {"overlap_of_the_atoms'_spins": 0.99, "shells_with_the_same_sign_of_a": "3 of 3", "same_strongest_shell": true, "mean_change_in_the_largest_principal_value_percent": 13}, "PBEsol": {"overlap_of_the_atoms'_spins": 0.95, "shells_with_the_same_sign_of_a": "3 of 3", "same_strongest_shell": true, "mean_change_in_the_largest_principal_value_percent": 12}}, "host_crystal": {"space_group": "P6_3/m", "primitive_cell_Å": ["0.0000 0.0000 -2.9061", "3.8027 -6.5865 0.0000", "-7.6055 0.0000 0.0000"], "supercell_matrix": [[0, 2, 1], [0, 1, -1], [-4, -1, 0]], "nearest_image_Å": 13.2}, "run_times": ["a rough start in PBEsol or PBEsol+U, an HSE06 relaxation, and the couplings in HSE06 and then in the three other methods, in VASP (168 atoms): 2,084 s on 16 vCPUs (AMD EPYC)."]}